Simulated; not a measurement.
{"formula": "In5S8", "space_group": "F-43m", "property": "surface energy and work function", "of": {"face": "(1 0 0)", "termination": "2 S, with In2S2 at 0.15 Å beneath it as cut"}, "method": {"name": "r²SCAN on a slab", "program": "dft", "known_error": "In our r²SCAN tests on four faces of Fe and Ni, work functions were 0.25 to 1.0 eV too low, and Fe's mean surface energy matched measurement; other magnets' are untested."}, "notes": ["The slab was started in the crystal's magnetic order, and no other was tried at the face.", "The surface stress is rough: in our test on one face of a metal, it went from 0.8 to 1.9 N/m with the mesh and the thickness.", "The cut breaks 6.9 In–S (2.68 Å) bonds per nm², for the two new faces together.", "The slab is bare and stoichiometric. A learned potential (PET-OMat) chose its cut and starting positions, from which r²SCAN relaxed it. A reconstruction may have been missed, and no other thickness was tried."], "caution": "Some of these results are doubtful; see the notes after them.", "structure": {"cell": {"a": 10.748}, "sites": [["In", "4a", 0, 0, 0], ["In", "16e", 0.3821, 0.3821, 0.3821], ["S", "16e", 0.1341, 0.1341, 0.1341], ["S", "16e", 0.6221, 0.6221, 0.6221]], "relaxed_in": "r²SCAN", "starting_structure": "a calculated one from the Alexandria database", "slab": {"atoms": 26, "thickness_A": 10.7, "surface_cell": {"a": 7.6, "b": 7.6, "gamma": 90.0}}}, "values": {"surface_energy_J_per_m2": 0.14, "work_function_eV": null, "tensile_surface_stress_averaged_over_directions_N_per_m": 0.6, "outer_atoms_move_out_from_slab_middle_A": {"S": 0.15}}, "ground_state": {"method": "r²SCAN", "program": "dft", "energy_above_hull_meV_per_atom": 94, "magnetic_order": "ferromagnetic"}, "notes_on_the_results": {"notes": ["The crystal has next to no gap, but the slab has one of 0.50 eV, and its Fermi level is taken at the middle of that. So its levels are unreliable, and aren't given as values.", "The surface energy is so low that long-range dispersion forces, which r²SCAN lacks, may add much to it.", "The atoms of so soft a crystal can stay where the learned potential left them, with forces under the limit, so the outer atoms' moves are unsure.", "The remaining notes are on the crystal's structure and ground state.", "DFT often gives a metal weak moments that the real one lacks, so this one's may not be real."]}, "run_times": {"this_property": ["The learned potential PET-OMat, first guess at the structure, which DFT may not use (13 atoms): 8 s on 4 vCPUs (AMD EPYC).", "The learned potential PET-OMat, screening and relaxations of candidate slabs, 3 runs (at most 96 atoms): from 1.9 min to 2.2 min (both of those: 1 face) on 16 vCPUs (AMD EPYC), summing to 6.2 min.", "r²SCAN relaxation in a fixed cell, 7 runs (spin-polarised, cell with vacuum): from 28 s (26 atoms, 25 k-points, 4 steps) to 12 min (65 atoms, 15 k-points, 8 steps) on 16 vCPUs (Intel Xeon), summing to 39 min.", "r²SCAN single point, 10 runs: from 34 s (26 atoms, 64 k-points, spin-polarised, cell with vacuum) to 16 min (65 atoms, 32 k-points, spin-polarised, cell with vacuum) on 16 vCPUs (Intel Xeon), summing to 35 min.", "r²SCAN single point (13 atoms, 704 k-points): 2.3 min on 4 vCPUs (Intel Xeon).", "r²SCAN single point with band energies, 3 runs (cell with vacuum): from 64 s (26 atoms, 64 k-points, bands at 10 k-points, spin-polarised) to 2.8 min (52 atoms, 40 k-points, bands at 14 k-points) on 16 vCPUs (Intel Xeon), summing to 5.0 min.", "Together these used 23 vCPU-hours.", "These runs were for 4 cuts of its faces together."]}}